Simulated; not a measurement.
{"formula": "AgCu2InF8", "space_group": "I-4", "property": "relaxed structure and formation energy", "method": {"name": "r²SCAN+U (U = 3 eV on Cu)", "program": "dft", "known_error": "On oxides, oxysalts and halides of mono- and divalent Cu in our tests, each left out of the fit of its elements' energies, it missed measured formation enthalpies by 0.02 eV per atom on average. Its competing phases and elements may have used any of our builds. Put on one zero, their energies agreed within 0.13 meV per atom in nine of ten, but about one magnetic run in fifty ended in another state."}, "notes": ["A learned potential took the relaxation's first steps, and DFT finished it. No distortion of lower symmetry was looked for, except any that an order of spins or orbitals brings, so the crystal may be unstable against one.", "The hull is built from a list of measured and predicted phases of these elements, in the same method. Most of those were relaxed by a learned potential and then loosely by DFT, which in a few left the potential's cell as it was.", "The energies of the metals with a U, and of O₂, F₂ and Cl₂, each have a shift that is fitted to measured formation enthalpies.", "A label such as Cu1 counts that element's sites, in the structure's order.", "The formation energy is relative to fcc Ag, Cu's fitted energy, tetragonal In and F₂'s fitted energy.", "Our list of phases has no other structure of this formula, so none was compared.", "In our tests on five chlorides and bromides, the gap in r²SCAN with a U was up to 1.5 eV too narrow. We have tested no fluoride, whose gap may be several eV too narrow.", "r²SCAN+U can choose the wrong magnetic order, or give one to a crystal that really has none.", "Where Cu is beyond divalent, the gap and the moments can be false: r²SCAN with a U gave both to LaCuO₃, whose films are paramagnetic metals (Wang et al., arXiv:2504.07369, 2025)."], "caution": "Some of these results are doubtful; see the notes after them.", "structure": {"cell": {"a": 5.394, "c": 10.377}, "sites": [["Ag", "2a", 0, 0, 0], ["Cu", "2b", 0, 0, 0.5], ["Cu", "2c", 0, 0.5, 0.25], ["In", "2d", 0, 0.5, 0.75], ["F", "8g", 0.1301, 0.2974, 0.5725], ["F", "8g", 0.1958, 0.7701, 0.1928]], "relaxed_in": "r²SCAN+U (U = 3 eV on Cu)", "before_relaxation": {"source": "a calculated one from the Alexandria database", "space_group": "I-4", "cell": {"a": 5.448, "c": 10.639}, "sites": [["Ag", "2a", 0, 0, 0], ["Cu", "2b", 0, 0, 0.5], ["Cu", "2c", 0, 0.5, 0.25], ["In", "2d", 0, 0.5, 0.75], ["F", "8g", 0.1368, 0.2985, 0.5708], ["F", "8g", 0.1915, 0.7779, 0.1928]]}}, "values": {"formation_energy_eV_per_atom": -1.997, "energy_above_hull_meV_per_atom": 86, "band_gap_eV": 0.85, "gap_is_direct": false, "least_direct_gap_eV": 0.88, "density_g_per_cm3": 5.52, "volume_Å3_per_atom": 12.58, "magnetic_order": "ferromagnetic", "kind_of_order_is_decided_in_this_method": false, "net_moment_μB_per_formula_unit": 2.0, "dimensions_of_bonding": 3, "is_polar": false, "nearest_neighbours_Å": {"Cu–F": 1.9, "In–F": 2.14, "Ag–F": 2.4}, "neighbours": {"Ag": "8 F (4 at 2.40 and 4 at 2.58 Å) [AgF₈ triangular dodecahedron]", "Cu1": "4 F at 1.91 Å [CuF₄, with angles of 99 and 134°]", "Cu2": "4 F at 1.90 Å [CuF₄, with angles of 96 and 143°]", "In": "8 F (4 at 2.14 and 4 at 2.25 Å) [InF₈ triangular dodecahedron]", "F1": "1 Cu at 1.91 Å, 1 In at 2.25 Å and 1 Ag at 2.40 Å", "F2": "1 Cu at 1.90 Å, 1 In at 2.14 Å (Cu–F–In 142°) and 1 Ag at 2.58 Å"}, "shortest_distances_of_other_pairs_Å": {"Ag–Cu": 3.74, "Ag–In": 3.74, "Cu–Cu": 3.74, "Cu–In": 3.74}, "lowest_mixture_of_other_formulas": [{"formula": "CuF2", "space_group": "P2_1/c", "share_of_atoms": 0.5, "formation_energy_eV_per_atom": -1.878, "structure_is_from": "the Materials Project"}, {"formula": "Ag2InF5", "space_group": "Pnma", "share_of_atoms": 0.333, "formation_energy_eV_per_atom": -2.022, "structure_is_from": "Alexandria"}, {"formula": "InF3", "space_group": "R-3c", "share_of_atoms": 0.167, "formation_energy_eV_per_atom": -2.82, "structure_is_from": "the Materials Project"}], "energy_above_that_mixture_meV_per_atom": 86}, "notes_on_the_results": {"notes": ["Another state ties with parallel spins, which are shown by convention.", "The lowest orders that were compared lie within 1 meV per magnetic atom of each other, so in this method the crystal would order only below about 10 K, if at all, unless other pairs of spins couple more strongly.", "Through its 8 F, Ag shares edges with 4 In, and corners with 8 Cu. Through its 4 F, each Cu shares corners with 4 Ag and 4 In. Through its 8 F, In shares edges with 4 Ag, and corners with 8 Cu.", "The magnetic order is undecided, since the lowest states are too close to rank with confidence.", "The gap depends on the order: in r²SCAN+U and on the same k-points, another state, with opposed spins and no net moment, has a gap that is 0.06 eV wider.", "Occupations of the d shells' natural orbitals, out of 1 for each spin, with U = 3 eV on Cu: Cu1, majority 1.00 × 2, 0.99 × 3 and minority 1.00 × 2, 0.99 × 2, 0.20; Cu2, majority 0.99 × 5 and minority 1.00 × 2, 0.99 × 2, 0.22.", "The electrons with a U may settle in several states, and this is the lowest that a search found in this cell.", "The band gap is indirect, from the zone-boundary point k = (0.5, 0, 0.5) to a point near k = (0.59, 0.29, 0). Both edges of the gap belong to the minority spin. The least direct gap within one spin lies at a point near k = (0.62, 0.19, 0). Here k is in the reciprocal axes of the conventional cell."]}, "run_times": {"relaxation_and_ground_state": ["The learned potential PET-MAD, first guess at the structure, which DFT may not use (12 atoms): 24 s on 4 vCPUs (Intel Xeon).", "r²SCAN+U single point, 11 runs (12 atoms): from 7 s (75 k-points, light settings) to 31 s (256 k-points, spin-polarised) on 4 vCPUs (AMD EPYC), summing to 2.9 min.", "r²SCAN+U single point, 6 runs (spin-polarised): from 17 s (24 atoms, 64 k-points, light settings) to 40 s (48 atoms, 32 k-points, light settings) on 16 vCPUs (AMD EPYC), summing to 2.7 min.", "r²SCAN+U search for the lowest filling of the orbitals, 2 runs (12 atoms, 16 k-points, spin-polarised, light settings): 9 to 40 s each on 4 vCPUs (AMD EPYC).", "r²SCAN+U relaxation (12 atoms, 128 k-points, spin-polarised, 7 steps): 21 s on 16 vCPUs (AMD EPYC).", "r²SCAN+U single point with band energies, 2 runs (12 atoms, 256 k-points, spin-polarised): 12 s (bands at 47 k-points) and 21 s (bands at 127 k-points) on 16 vCPUs (AMD EPYC).", "Together these used 74 vCPU-minutes."]}}